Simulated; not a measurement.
{"formula": "TlPuO4", "space_group": "P2_1/c", "property": "magnetic ground state among collinear orders", "method": {"name": "r²SCAN+U (U = 1 eV on Pu)", "program": "dft", "known_error": "Our tests don't give its error for the magnetic order of a compound of Np or Pu, and it can choose the wrong order, or give one to a crystal that really has none."}, "notes": ["The moments are spins alone, and a site's is that within a sphere whose radius is about 0.4 of its atom's shortest bond.", "A label such as O1 counts that element's sites, in the structure's order.", "The values with spin–orbit coupling rest on a further run, with no atom moved and the spins started along c. All the others leave it out. A small change in an actinide's spin doesn't show that the coupling matters little.", "The moments on plutonium are the spins alone, without the orbital moment, which opposes the spin and is usually as large or larger. The real moments on plutonium, and their order, may be quite different, or they may vanish.", "With spin–orbit coupling a gap in r²SCAN+U is usually too narrow, so it needn't be nearer the real one than the gap without."], "caution": "Some of these results are doubtful; see the notes after them.", "values": {"magnetic_order": "antiferromagnetic", "kind_of_order_is_decided_in_this_method": true, "net_moment_μB_per_formula_unit": 0.0, "site_moments_μB": {"Pu": [1.0, -1.0], "O1": [0.05, -0.05], "O2": [0.05, -0.05]}, "with_spin_orbit": {"sizes_of_spin_moments_μB": {"Pu": 0.93}}, "without_it_on_the_same_k_points": {"sizes_of_spin_moments_μB": {"Pu": 1.0}}, "list_of_orders": [{"order": "spins opposed in all of the Pu–Pu pairs at 4.03 Å, none at 5.86 Å and all at 6.22 Å", "energy_meV_per_magnetic_atom": -5.6}, {"order": "the ground state's order (spins opposed in all of the Pu–Pu pairs at 4.03 Å, none at 5.86 Å and none at 6.22 Å)", "energy_meV_per_magnetic_atom": -5.5}, {"order": "spins opposed in half of the Pu–Pu pairs at 4.03 Å, all at 5.86 Å and none at 6.22 Å", "energy_meV_per_magnetic_atom": -3.0}, {"order": "spins opposed in half of the Pu–Pu pairs at 4.03 Å, all at 5.86 Å and all at 6.22 Å", "energy_meV_per_magnetic_atom": -2.9}, {"order": "parallel spins", "energy_meV_per_magnetic_atom": 0}]}, "structure": {"cell": {"a": 6.217, "b": 5.861, "c": 5.532, "beta": 93.57}, "sites": [["Tl", "2a", 0, 0, 0], ["Pu", "2d", 0.5, 0, 0.5], ["O", "4e", 0.2236, 0.094, 0.5213], ["O", "4e", 0.4122, 0.6685, 0.7115]], "relaxed_in": "r²SCAN+U (U = 1 eV on Pu)", "starting_structure": "a calculated one from the Alexandria database"}, "ground_state": {"method": "r²SCAN+U", "program": "dft", "energy_above_hull_meV_per_atom": 212}, "notes_on_the_results": {"notes": ["By their coarse meshes of k-points, the list's energies can be several meV off.", "Spins are opposed in all of the Pu–Pu pairs at 4.03 Å and in none at 5.53 Å. The spins form alternating (010) layers, 2.9 Å apart. The pairs that O bridges at over 140° are Pu–O–Pu at 4.03 Å (141°), all opposed.", "This is the lowest state found from 16 collinear starts. The list's distances and energies, per Pu, are from rougher runs with fewer k-points, on the structure relaxed from parallel spins. With the two compared states relaxed and with the full k-points, this state lies 5.6 meV per Pu below parallel spins. The order that is lowest in the list has no final run to set against this one, so the pattern of the opposed spins is in doubt. The list leaves out further states, from −2.9 up.", "The electrons with a U may settle in several states, and this is the lowest that a search found in this cell."]}}